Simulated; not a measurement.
{"material": "amorphous In₆₁Ga₂₉Sn₁₀ oxide", "family": "amorphous oxide semiconductors", "design": {"base": "In", "second": "Ga", "second_percent": 29, "third": "Sn", "third_percent": 10, "fourth": null, "fourth_percent": 0}, "nominal_atomic_percent": {"Ga": 11.37, "In": 23.92, "O": 60.78, "Sn": 3.92}, "method": "The learned potential PET-MAD-S 1.6 cooled 6 melts of about 100 atoms (starting temperature 3100 to 3600 K) at 68 to 79 K/ps, with its pressure corrected to DFT's, to 45% of their starting temperature, and then to 300 K in a few ps. r²SCAN+rVV10 then relaxed each glass's atoms and volume at 0 K. Springs kept the hot anions from pairing. So fast a quench leaves more disorder than a real glass has, and the composition may really crystallise or unmix. VASP then calculated the cells in r²SCAN+rVV10 at one k-point, without spin. A cell counts as relaxed if no force is over 0.15 eV/Å. A learned potential proposes how the ions follow a strain or a field, and directions in which it slides are pinned. That can leave one cell's modulus a fifth too high. The moduli are Voigt's averages, an upper bound. Neighbours are counted within 1.32 times the cation's usual distance to its three nearest anions, and their means are over the cations. The mean bond length averages each kind of bond's median. The formation energy is from the elements' crystals and molecules, whose runs had their own cutoff and k-meshes, with no correction. The electrons' responses are plain r²SCAN's. ε∞ is from our DFT code, by perturbation theory on a 3×3×3 mesh, with the cells as VASP had relaxed them. The ions' part of κ is VASP's, with Born charges from a finite field at one k-point. The spectrum is VASP's, of independent electrons on a 3×3×3 mesh, with the empty bands raised by HSE06's shift. Tauc's line is fitted where α is 30,000 to 200,000 per cm, and no gap is given where it ends well below the cells' lowest transitions. The index is at 633 nm, from our DFT code's ε∞, with that spectrum's dispersion.", "check_against_measurements": {"summary": "Against measurements on dense films and bulk glasses of oxides and oxynitrides, this method's mean error, and its root-mean-square error in a change, were: density 1% low and 5% (45 cases); Young's modulus 18% low and 21% (29 cases); index 1% high and 3% (34 cases); dielectric constant κ 3% low and 37% (76 cases); Tauc gap 13% low and 23% (31 cases, and 1 with no value). Over amorphous materials of all sorts, they were 1% high and 2% for 50 bond lengths, and 1% high and 13% for 53 coordination numbers. No formation energy or thermal conductivity was compared. Those cases had ε∞ from VASP's finite field at one k-point, so the index and κ with our DFT code's ε∞ haven't been compared with measurements.", "properties": {"density": {"bar": "met", "least_change_taken_as_resolved": "12%"}, "Young's modulus": {"bar": "missed, with an error in a change of 21% (23% among films), against a bar of 11% and 64% for predicting no change", "least_change_taken_as_resolved": "26%"}, "refractive index": {"bar": "missed, with an error in a change of 4.1% among films, against a bar of 3.5% and 19% for predicting no change", "least_change_taken_as_resolved": "7%"}, "dielectric constant κ": {"bar": "missed, with an error in a change of 37% (45% among films), against a bar of 15% and 90% for predicting no change", "least_change_taken_as_resolved": "57%"}, "mean bond length": {"bar": "missed, with an error in a change of 2.7% among films, against a bar of 2% and 22% for predicting no change", "least_change_taken_as_resolved": "4%"}, "mean coordination number": {"bar": "missed, with an error in a change of 13% (15% among films), against a bar of 10% and 69% for predicting no change", "least_change_taken_as_resolved": "17%"}}}, "density_g_per_cm3": {"mean": 6.413, "standard_error": 0.045, "cells": 6}, "youngs_modulus_gpa": {"mean": 111.151, "standard_error": 4.523, "cells": 6}, "refractive_index": {"mean": 2.117, "standard_error": 0.009, "cells": 4}, "static_dielectric_constant": {"mean": 14.042, "standard_error": 0.194, "cells": 4}, "mean_coordination": {"mean": 5.343, "standard_error": 0.046, "cells": 6}, "mean_bond_length_angstrom": {"mean": 2.081, "standard_error": 0.004, "cells": 6}, "formation_energy_ev_per_atom": {"mean": -1.838, "standard_error": 0.006, "cells": 6}, "reuss_lower_bound_on_youngs_modulus_gpa": 104.684, "neighbours": {"Ga": {"O": {"number": 4.588, "median_distance_angstrom": 1.896}}, "In": {"O": {"number": 5.646, "median_distance_angstrom": 2.156}}, "O": {"Ga": {"number": 0.852, "median_distance_angstrom": 1.896}, "In": {"number": 2.221, "median_distance_angstrom": 2.156}, "Sn": {"number": 0.372, "median_distance_angstrom": 2.055}}, "Sn": {"O": {"number": 5.667, "median_distance_angstrom": 2.055}}}, "notes_on_the_results": {"remarks": ["HSE06's highest filled and lowest empty levels at Γ, which may be a defect's, lie 2.51, 2.44, 2.33, 2.57 eV apart in the cells. It puts the six levels on each side of the gap 1.11 eV further apart, on average, than r²SCAN does.", "No Tauc gap is given, since the fitted line ends below the cells' lowest transitions.", "The cells' own indices are 2.100, 2.130, 2.136, 2.101, and those cells' mean density is 6.424 g/cm³."]}, "run_times": ["melt and quench on the learned potential PET-MAD-S 1.6 (102 atoms): 11,871 s on 4 vCPUs (AMD EPYC).", "r²SCAN response to a field in our DFT code, 4 runs (97 to 102 atoms): 27 to 35 s each on one H100."]}